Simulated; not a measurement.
{"formula": "AgGeTe3", "space_group": "Cc", "property": "spin–orbit splittings at the band edges", "method": {"name": "r²SCAN with spin–orbit coupling", "program": "dft", "known_error": "In our tests on 11 semiconductors with no atom heavier than tellurium, r²SCAN's split-off energies were typically 5% under the measured ones (in Carrier and Wei, arXiv:cond-mat/0403409), while its gaps are usually too narrow, and its spin splittings have had only one test against measurement (Sakano et al., arXiv:1205.3005)."}, "notes": ["The bands, and so the gap, were made self-consistent with spin–orbit coupling, with no atom moved.", "Coordinates of k are in the reciprocal axes of the conventional cell.", "The remaining notes are on the crystal's structure and ground state.", "r²SCAN+rVV10 puts Cu's and Ag's filled d levels too high, so such a compound's gap is typically 0.6 to 1.1 eV too narrow, and can close.", "With spin–orbit coupling a gap in r²SCAN+rVV10 is usually too narrow, so it needn't be nearer the real one than the gap without."], "caution": "The crystal's structure or ground state is in some doubt; see the notes after the results.", "values": {"r²SCAN_gap_without_the_coupling_eV": 0.79, "r²SCAN_gap_with_the_coupling_eV": 0.59, "valence_top_at": "near k = (0, 0.04, 0)", "conduction_bottom_at": "near k = (0.31, 0.9, 0.06)", "valence_spin_splitting_meV": 10, "valence_spin_splitting_coefficient_α_eV_Å": 0.24, "conduction_spin_splitting_meV": 54}, "structure": {"cell": {"a": 7.287, "b": 12.81, "c": 13.409, "beta": 99.98}, "sites": [["Ag", "4a", 0, 0.0179, 0], ["Ag", "4a", 0.1588, 0.1795, 0.2516], ["Ge", "4a", 0.0095, 0.3044, 0.4962], ["Ge", "4a", 0.1515, 0.149, 0.7499], ["Te", "4a", 0.0166, 0.3315, 0.6897], ["Te", "4a", 0.1127, 0.4707, 0.4084], ["Te", "4a", 0.1495, 0.2051, 0.9386], ["Te", "4a", 0.2194, 0.1505, 0.4666], ["Te", "4a", 0.433, 0.4941, 0.6964], ["Te", "4a", 0.4947, 0.1234, 0.7135]], "relaxed_in": "r²SCAN+rVV10", "starting_structure": "a guess, made by putting other elements into another crystal's structure, and relaxing or resizing it with learned potentials"}, "ground_state": {"method": "r²SCAN+rVV10", "program": "dft", "energy_above_hull_meV_per_atom": 3, "magnetic_order": "none"}, "notes_on_the_results": {"notes": ["Without the coupling, neither edge is a threefold level that lies clear of the other bands, so no split-off energy is given.", "Spins at the valence edge: the band's two branches lie 9.6 meV apart. The edge lies 0.020 Å⁻¹ from Γ, where time reversal makes them meet, and 1.0 meV higher than the band there. Near Γ they part by 2αk, with a linear coefficient α of 0.24 eV Å along [0 1 0] and next to nothing across it. The spins keep mostly to one axis, along [1 0 1]. Their component along it makes up 100% of their squared length, with each direction of k weighted by its splitting squared. Rashba's pattern makes up 50% of the spins' squared length, with the same weights.", "Spins at the conduction edge: the band's two branches lie 54 meV apart. The edge is a valley away from the k-points at which time reversal makes them meet, so it has no linear coefficient. Of such points the band comes nearest to the edge at Γ, 228 meV higher, near which its branches part by 2αk, with α of 0.72 eV Å along [0 1 0], 0.35 roughly along [1 0 3], and next to nothing at right angles to both.", "The remaining notes are on the crystal's structure and ground state.", "The ground state's band edges weren't searched for again with spin–orbit coupling, so its gap with that may be too wide."]}, "run_times": {"this_property": ["r²SCAN single point (20 atoms, 16 k-points): 22 s on 4 vCPUs (AMD EPYC).", "r²SCAN single point (20 atoms, 75 k-points): 24 s on 16 vCPUs (AMD EPYC).", "r²SCAN single point with band energies, 3 runs (20 atoms, 40 k-points): from 27 s (bands at 17 k-points) to 70 s (bands at 109 k-points) on 16 vCPUs (AMD EPYC), summing to 2.2 min.", "r²SCAN+SOC single point with band energies (20 atoms, 30 k-points, with a search for the band edges over many further k-points): 3.5 min on 16 vCPUs (AMD EPYC).", "Together these used 98 vCPU-minutes."]}}